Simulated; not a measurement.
{"formula": "V6MoMn5", "space_group": "Immm", "property": "magnetic ground state among collinear orders", "method": {"name": "r²SCAN", "program": "dft", "known_error": "On metals of V to Ni other than oxides and halides in our tests, it told rightly whether a magnet has a net moment or is an antiferromagnet in 82 of 96, made strong magnets' net moments 14% too large on average, and gave moments to 13 of 22 that have no magnetic order. Its competing phases and elements may have used any of our builds. Put on one zero, their energies agreed within 0.13 meV per atom in nine of ten, but about one magnetic run in fifty ended in another state."}, "notes": ["The moments are spins alone, and a site's is that within a sphere whose radius is about 0.4 of its atom's shortest bond.", "A label such as V1 counts that element's sites, in the structure's order.", "Moments that are too large can reverse the polarisation's sign, as they do in iron.", "In our tests r²SCAN made most magnetic metals' net moments too large, a few by over half. A weak moment can be several times too large, and even a large one may not be real.", "r²SCAN's large moments on V made several metals' volumes over 5% too large in our tests."], "caution": "Some of these results are doubtful; see the notes after them.", "structure": {"cell": {"a": 4.221, "b": 6.003, "c": 12.663}, "sites": [["V", "4g", 0, 0.2521, 0], ["V", "8l", 0, 0.2488, 0.3325], ["Mo", "2b", 0, 0.5, 0.5], ["Mn", "2c", 0.5, 0.5, 0], ["Mn", "4i", 0, 0, 0.1695], ["Mn", "4j", 0.5, 0, 0.3335]], "relaxed_in": "r²SCAN", "starting_structure": "a calculated one from the Alexandria database"}, "values": {"magnetic_order": "ferrimagnetic", "kind_of_order_is_decided_in_this_method": true, "net_moment_μB_per_formula_unit": 1.2, "magnetisation_T": 0.087, "site_moments_μB": {"V1": -1.69, "V2": -1.79, "Mo": 0.74, "Mn1": 2.62, "Mn2": 2.65, "Mn3": 2.61}, "spin_polarisation_at_fermi_level_percent": -27, "list_of_orders": [{"order": "the ground state's order (spins opposed in all of the Mn2–V2 pairs at 2.55 Å and all of the Mn3–V1 pairs at 2.58 Å)", "energy_meV_per_magnetic_atom": 0}, {"order": "spins opposed in none of the Mn2–V2 pairs at 2.55 Å and all of the Mn3–V1 pairs at 2.58 Å (1.1 to 1.6 μB on V)", "energy_meV_per_magnetic_atom": 157}, {"order": "no moments", "energy_meV_per_magnetic_atom": 199}]}, "ground_state": {"method": "r²SCAN", "program": "dft", "energy_above_hull_meV_per_atom": 15}, "notes_on_the_results": {"notes": ["By their coarse meshes of k-points, the list's energies can be several meV off.", "The polarisation is averaged over about 0.1 eV, and is negative since it favours the minority spin.", "Spins are opposed in all of the Mn2–V2 pairs at 2.55 Å and in all of the Mn3–V1 pairs at 2.58 Å.", "This is the lowest state found from 88 collinear starts. The list's distances and energies, per V or Mn atom, are from rougher runs with fewer k-points, on the structure relaxed from parallel spins. Some spins of a parallel start turned over by themselves, so there is no relaxed parallel state to compare with.", "By our own fit to the orders' energies, the couplings compete. So a non-collinear order, which this search leaves out, is likely to be lower."]}}